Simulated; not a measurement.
{"formula": "KLi6BiO6", "space_group": "R-3m", "property": "electric field gradients and quadrupole couplings", "method": {"name": "r²SCAN", "program": "dft", "known_error": "In our tests on 74 crystals, 83 quadrupole couplings of various elements lay typically 10% from the measured ones, and within 25% four times in five, though small ones can be far off."}, "notes": ["The gradients are for atoms at rest. Vzz is the tensor's principal value of largest size. A coupling is the size of eQVzz/h, for the isotope's tabulated quadrupole moment Q (Stone, IAEA, INDC(NDS)-0833, 2021, and for Bi arXiv:2503.19488). The gradients are calculated with harder PAW data than usual, which can change the gradients at elements other than Bi by about a tenth.", "Spin–orbit coupling is left out, which can move the gradients at and beside Bi. In our tests it moved some heavy elements' by next to nothing, and Bi's in Bi₂Se₃ by over half.", "The remaining notes are on the crystal's structure and ground state.", "The gap in r²SCAN is typically 20 to 30% too narrow, by our tests."], "structure": {"cell": {"a": 8.399, "c": 7.287}, "sites": [["K", "3a", 0, 0, 0], ["Li", "18g", 0.3448, 0, 0.5], ["Bi", "3b", 0, 0, 0.5], ["O", "18h", 0.1237, 0.8763, 0.6557]], "relaxed_in": "r²SCAN", "starting_structure": "a measured one from the Crystallography Open Database"}, "values": {"sites": {"K": {"Vzz_1e21_V_per_m2": -0.85, "asymmetry": 0.0, "isotope": "39K", "quadrupole_coupling_size_MHz": 1.24, "highest_NQR_line_MHz": 0.618}, "Li": {"Vzz_1e21_V_per_m2": 0.191, "asymmetry": 0.19, "isotope": "7Li", "quadrupole_coupling_size_MHz": 0.185, "highest_NQR_line_MHz": 0.093}, "Bi": {"Vzz_1e21_V_per_m2": 11.0, "asymmetry": 0.0, "Vzz_axis": "along c", "isotope": "209Bi", "quadrupole_coupling_size_MHz": 112, "highest_NQR_line_MHz": 18.7}, "O": {"Vzz_1e21_V_per_m2": 9.1, "asymmetry": 0.17, "isotope": "17O", "quadrupole_coupling_size_MHz": 5.64, "highest_NQR_line_MHz": 1.68}}}, "ground_state": {"method": "r²SCAN", "program": "dft", "energy_above_hull_meV_per_atom": 0, "magnetic_order": "none"}, "notes_on_the_results": {"notes": ["By Löwdin's projections, Bi's p orbital along the axis of Vzz holds 0.59 electrons, and the two across it 0.60 each on average. These counts move charge from anions to cations, so they compare only between sites with like neighbours, and to about 0.03 electron. In our tests an imbalance of under 0.2 electron followed the gradient poorly."]}, "run_times": {"this_property": ["r²SCAN single point with electric field gradients (14 atoms, 7×7×7 k-mesh, 800 eV cutoff): 16 s on 4 vCPUs (AMD EPYC).", "r²SCAN single point (14 atoms, 7×7×7 k-mesh): 10 s on 4 vCPUs (AMD EPYC).", "Together these used 1.7 vCPU-minutes."]}}